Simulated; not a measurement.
{"formula": "Na2Cu2NpTe4", "space_group": "P-1", "property": "Mössbauer parameters", "of": {"nucleus": "237Np"}, "method": {"name": "r²SCAN+rVV10", "program": "dft", "known_error": "In our tests its isomer shifts missed 6 measured ones by 6 mm/s on average, of a range of 92."}, "notes": ["The parameters are for atoms at rest. They are calculated with harder PAW data than usual. Velocities are for the γ ray of 59.54 keV. The coupling is eQVzz, for the ground level's tabulated quadrupole moment Q of +3886 mb (Stone, IAEA, INDC(NDS)-0833, 2021).", "The isomer shift is against NpAl₂, from the density at the nucleus by a straight line that is fitted to the measured shifts of 6 sites. So few sites, of which only one is in a metal, make the known error itself unsure. The one of Np(VI) was missed by 16 mm/s when it was left out of the fit. We haven't compared this nucleus's calculated couplings with measured ones.", "Spin–orbit coupling is left out, which can move the gradients at and beside Np and Te. In our tests it moved some heavy elements' by next to nothing, and Bi's in Bi₂Se₃ by over half.", "The gradients are those of the magnetic state, whose order, uneven filling of the orbitals or slight distortion can give a site a gradient or an asymmetry that the structure's symmetry forbids.", "The remaining notes are on the crystal's structure and ground state.", "A partly filled 5f shell has several states in r²SCAN, and a calculation can end in one that is up to 0.1 eV per atom above the lowest, with another gap and another ranking of the magnetic orders. An order of the 5f electrons can distort a crystal far more here than it really does: in our tests it strained a cubic one by 3.5%.", "The ground state's moments on neptunium are the spins alone, without the orbital moments that spin–orbit coupling brings. The real moments on neptunium, and their order, may be quite different, or they may vanish.", "r²SCAN+rVV10 can choose the wrong magnetic order, or give one to a crystal that really has none."], "caution": "The crystal's structure or ground state is in some doubt; see the notes after the results.", "values": {"sites": {"Np": {"isomer_shift_mm_per_s": 8, "quadrupole_coupling_mm_per_s": null}}}, "structure": {"cell": {"a": 4.288, "b": 7.871, "c": 8.105, "alpha": 112.48, "beta": 95, "gamma": 101.51}, "sites": [["Na", "2i", 0.1704, 0.2712, 0.5522], ["Cu", "2i", 0.3689, 0.6357, 0.0068], ["Np", "1a", 0, 0, 0], ["Te", "2i", 0.1896, 0.4299, 0.201], ["Te", "2i", 0.4623, 0.0207, 0.7401]], "relaxed_in": "r²SCAN+rVV10", "starting_structure": "a calculated one from the Alexandria database"}, "ground_state": {"method": "r²SCAN+rVV10", "program": "dft", "energy_above_hull_meV_per_atom": 21, "magnetic_order": "antiferromagnetic"}, "notes_on_the_results": {"notes": ["At Np the calculation gives a quadrupole coupling eQVzz of +8.12 mm/s, from Vzz = +4.15 at 67° to its shortest bond (to Te) and η = 0.85, with Vzz in 10²¹ V/m².", "No quadrupole coupling is given as a value, since the f shell may be partly filled, and this calculation can't be relied on for which of its orbitals are filled.", "No hyperfine field is given, since at Np it usually comes mostly from the 5f electrons' orbital moment, which needs spin–orbit coupling.", "The remaining notes are on the crystal's structure and ground state.", "The crystal's relaxation began in space group C2/m with 9 atoms in the primitive cell, and didn't keep that symmetry.", "The ground state's band edges weren't searched for again with spin–orbit coupling, so its gap with that may be too wide.", "In r²SCAN+rVV10, a gap as narrow as this crystal's is often half the real one, or less."]}, "run_times": {"this_property": ["r²SCAN+rVV10 single point with electric field gradients (18 atoms, 240 k-points, spin-polarised, 800 eV cutoff): 15 min on 32 vCPUs (Intel Xeon)."]}}